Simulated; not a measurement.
{"formula": "TaS2", "space_group": "P-3m1", "property": "phonon-limited electrical resistivity", "method": {"name": "An attempt at harmonic phonons and their coupling to the electrons by linear response in r²SCAN, without spin–orbit coupling", "program": "dft", "known_error": "In our tests, several metals that have been made had an imaginary phonon in PBEsol, and of the 48 that didn't, three had one in r²SCAN."}, "notes": ["The second relaxation and the linear response have no dispersion forces."], "structure": {"cell": {"a": 3.365, "c": 5.953}, "sites": [["Ta", "1a", 0, 0, 0], ["S", "2d", "1/3", "2/3", 0.2553]], "relaxed_in": "r²SCAN+rVV10", "starting_structure": "a calculated one from the Materials Project"}, "values": {"resistivity_300K_microohm_cm": null}, "ground_state": {"method": "r²SCAN+rVV10", "program": "dft", "energy_above_hull_meV_per_atom": 23, "magnetic_order": "none"}, "notes_on_the_results": {"notes": ["No value is given. In r²SCAN it has an imaginary harmonic phonon, of 4.6i meV at q = (0, 0.33, 0.33) in the reciprocal axes of the cell that is given. The crystal may distort, or be held by its atoms' own motion, or the functional may be wrong. A mode this small can also come from too few k-points. In that phonon, Ta has 64% of the atoms' mean square displacement and S 36%. That displacement is 66% in the plane of a and b and 34% along c. Of the mean square motion between Ta and its nearest neighbours (S), 7% is along the bonds and the rest across them. For the linear response, the crystal was first relaxed again in r²SCAN, where its volume is 5.0% larger and its cell's proportions change by 4%. Spin–orbit coupling is left out, which may matter with Ta.", "The remaining notes are on the crystal's structure and ground state.", "The crystal lies 23 meV per atom above another structure of this formula, a measured one (COD 9007815) in space group P6_3/mmc."]}, "run_times": {"this_property": ["r²SCAN single point (3 atoms, 196 k-points): 4 s on 4 vCPUs (AMD EPYC).", "r²SCAN relaxation (3 atoms, 847 k-points, 7 steps): 10 s on 4 vCPUs (AMD EPYC).", "r²SCAN relaxation (3 atoms, 4,400 k-points, 6 steps): 9 s on 16 vCPUs (AMD EPYC).", "r²SCAN DFPT electron–phonon coupling with its ground state, Boltzmann resistivity and Eliashberg equations, stopped early after an imaginary phonon (3 atoms, 972 k-points, 36-point q-mesh): 77 s on 16 vCPUs (AMD EPYC).", "Together these used 24 vCPU-minutes."]}}